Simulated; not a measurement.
{"formula": "MgAl2SiN4", "space_group": "I-42m", "property": "point defect", "of": {"defect": "interstitial H"}, "method": {"name": "HSE06 supercell at one k-point, with the atoms held where r²SCAN left them after a search in PBEsol, and corrected for its size", "program": "VASP 6.6.1, with our DFT code for the band gap and the permittivities, and pydefect 0.10.1 for the correction", "known_error": "Hydrogen's levels were 0.09 eV from measured ones on average in eight semiconductors, though in wide gaps it came out deep where a shallow state is also seen."}, "notes": ["Charges from +1 to −1 were calculated, in a supercell of 80 atoms whose images lie 9.5 Å apart. There, at one mean-value k-point, away from Γ, VASP relaxed ten defect structures with PBEsol, and then, with r²SCAN, the best at each charge that the defect held. A relaxation stops, often at its first step in the second functional, once it is predicted to gain under 4 meV more in the first or 8 meV in the second, and that gain is counted. One that runs out of steps may have up to 50 meV left. The size correction (after Kumagai and Oba) uses a static permittivity of 7.8 to 8.6 by axis.", "Only its likeliest places were calculated, so a lower one may have been missed. Only the nearest neighbours are listed, so longer bonds may be left out.", "The remaining notes are on the crystal's structure and ground state.", "The gap in r²SCAN is typically 20 to 30% too narrow, by our tests."], "caution": "Some of these results are doubtful; see the notes after them.", "values": {"host_band_gap_eV": 4.48, "stable_charges": [1, -1], "transition_levels": [{"charges": "+1/-1", "above_valence_band_eV": 3.25, "below_conduction_band_eV": 1.23}]}, "structure": {"cell": {"a": 4.466, "c": 8.417}, "sites": [["Mg", "2a", 0, 0, 0], ["Al", "4d", 0, 0.5, 0.25], ["Si", "2b", 0, 0, 0.5], ["N", "8i", 0.2211, 0.2211, 0.3737]], "relaxed_in": "r²SCAN", "starting_structure": "a calculated one from the Alexandria database"}, "ground_state": {"method": "r²SCAN", "program": "our DFT code", "energy_above_hull_meV_per_atom": 43, "magnetic_order": "none"}, "notes_on_the_results": {"notes": ["VASP then ran HSE06 on three of the defect's structures and on the perfect cell, with the atoms held. Those are the states that were stable in r²SCAN or might become so, and the hybrid hasn't tested any other charge. The valence-band top is the perfect cell's highest level, moved by r²SCAN's step from its k-point to the true top, and the gap of 4.5 eV is HSE06's by our DFT code.", "As the Fermi level rises through the gap, the defect's charge goes from +1 to −1. (+1/−1) lies 3.25 eV above the valence-band top and 1.23 eV below the conduction-band bottom. It takes more than one electron at once (negative U), and there the charge 0 lies 1.13 eV higher.", "Counting from the valence-band top, the study from r²SCAN's energies, in the same gap, has (+1/−1) at 3.25 eV.", "At a charge of +1, it has 1 N at 1.05 Å. At a charge of −1, it has 2 Al at 1.78 Å, 1 Mg at 1.81 Å and 1 Si at 1.85 Å.", "HSE06 often makes so wide a gap too narrow, by a few tenths of an eV or, in the widest, by over 2 eV, so levels may lie further from one edge or both than is given, and one just inside the true gap may be missed."]}, "run_times": {"this_property": ["Our DFT code, r²SCAN single point (8 atoms, 5×5×5 k-mesh): 6 s on 4 vCPUs (AMD EPYC).", "Our DFT code, HSE06 single point with band energies (8 atoms, 75 k-points, bands at 4 k-points): 20 s on 16 vCPUs (AMD EPYC).", "Our DFT code, r²SCAN single point with band energies (8 atoms, 245 k-points, bands at 4 k-points): 7 s on 4 vCPUs (AMD EPYC).", "Our DFT code, r²SCAN DFPT Γ-point phonons, permittivity and Born charges with their ground state (8 atoms, 5×5×5 k-mesh, further k-points of its own for the field's response): 16 s on 4 vCPUs (Intel Xeon 6975P-C).", "pydefect, finite-size charge corrections, 12 runs: 2 to 3 s each on 4 vCPUs (AMD EPYC), summing to 29 s.", "Its runs, timed or not, include those on the perfect crystal, and the semilocal search for the defect's structures."]}}